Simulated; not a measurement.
{"formula": "K2NaNbOF5", "space_group": "I4mm", "property": "band gap", "method": {"name": "HSE06, without phonons or spin–orbit coupling", "program": "dft", "known_error": "In our one test on a magnet of a 4d or 5d metal HSE06's gap was about 2 eV wider than the measured one, and in 44 magnetic insulators of 3d metals it missed by 0.7 eV on average."}, "notes": ["Whether the gap is direct is judged in the zone of the magnetic cell, which is twice as large as the crystal's primitive cell and folds its bands.", "Excitations within a partly filled d shell can absorb light far below this gap.", "An atomic sphere holds only a third to three quarters of a 4d or 5d ion's spin.", "The remaining notes are on the crystal's structure and ground state.", "r²SCAN can choose the wrong magnetic order, or give one to a crystal that really has none."], "caution": "The crystal's structure or ground state is in some doubt; see the notes after the results.", "structure": {"cell": {"a": 6.029, "c": 8.452}, "sites": [["K", "4b", 0, 0.5, 0], ["Na", "2a", 0, 0, 0.2384], ["Nb", "2a", 0, 0, 0.7566], ["O", "2a", 0, 0, 0.9666], ["F", "2a", 0, 0, 0.5042], ["F", "8c", 0.2401, 0.2401, 0.7266]], "relaxed_in": "r²SCAN", "starting_structure": "a calculated one from the Alexandria database"}, "values": {"band_gap_eV": 3.27, "gap_type": "indirect, but nearly direct", "least_direct_gap_eV": 3.29, "sizes_of_the_largest_moments_within_atomic_spheres_μB": {"Nb": 0.39}}, "ground_state": {"method": "r²SCAN", "program": "dft", "energy_above_hull_meV_per_atom": 30, "band_gap_eV": 1.8, "magnetic_order": "antiferromagnetic", "kind_of_order_is_decided_in_this_method": false}, "notes_on_the_results": {"notes": ["The remaining notes are on the crystal's structure and ground state.", "The magnetic order is undecided, since the lowest states are too close to rank with confidence.", "The gap depends on the order: in r²SCAN and on the same k-points, another state, with a net moment of 1.0 μB per formula unit, has a gap that is 0.06 eV narrower."]}, "run_times": {"this_property": ["HSE06 single point (20 atoms, 32 k-points, spin-polarised): 56 s on 16 vCPUs (Intel Xeon)."]}}